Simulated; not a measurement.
{"formula": "NiRu4Ir", "space_group": "Amm2", "property": "plasma frequency and Fermi velocity", "method": {"name": "r²SCAN", "program": "The DFT code and BoltzTraP2 26.3.1", "known_error": "In our tests on 28 metals, its plasma frequencies missed the measured ones by 13% in the median and were mostly too high, most of all in the magnets Fe and FeSn, at 1.7 and 2.6 times the measured."}, "notes": ["BoltzTraP2 interpolated the bands from 1110 irreducible k-points. The sums over the Fermi surface are at 300 K, without spin–orbit coupling. The plasma frequency is Drude's, unscreened. All electrons are taken to have one mean free path λ, which isn't calculated. Correlations that make electrons heavier are left out."], "values": {"plasma_frequency_eV": 5.45, "rms_fermi_velocity_1e5_m_per_s": 4.36, "resistivity_times_mean_free_path_1e-16_ohm_m2": 7.74, "lowest_plasma_frequency_eV": 3.68, "highest_plasma_frequency_eV": 6.4, "resistivity_times_mean_free_path_along_best_axis_1e-16_ohm_m2": 6.05, "resistivity_times_mean_free_path_along_worst_axis_1e-16_ohm_m2": 16.4}, "structure": {"cell": {"a": 4.234, "b": 2.699, "c": 13.854}, "sites": [["Ni", "2a", 0, 0, 0], ["Ru", "2a", 0, 0, 0.3347], ["Ru", "2a", 0, 0, 0.6651], ["Ru", "2b", 0.5, 0, 0.1064], ["Ru", "2b", 0.5, 0, 0.4483], ["Ir", "2b", 0.5, 0, 0.7784]], "relaxed_in": "r²SCAN", "starting_structure": "a calculated one from the Alexandria database"}, "ground_state": {"method": "r²SCAN", "program": "dft", "energy_above_hull_meV_per_atom": 68, "magnetic_order": "none"}, "notes_on_the_results": {"notes": ["The plasma frequency is 6.40 eV along b, 5.89 along a and 3.68 along c, with a root mean square of 5.45. On their own k-mesh, these sums have 0.79 states per eV and atom at the Fermi level.", "The resistivity times λ is 6.05 × 10⁻¹⁶ Ω m² along b, 6.20 along a and 16.4 along c, with a harmonic mean of 7.74."]}, "run_times": {"this_property": ["r²SCAN single point with band energies, 3 runs (6 atoms, 560 k-points): from 42 s (bands at 170 k-points) to 70 s (bands at 320 k-points) on 4 vCPUs (Intel Xeon), summing to 3.0 min.", "r²SCAN single point with band energies, 2 runs (6 atoms, 560 k-points): 12 s (bands at 1,110 k-points) and 15 s (bands at 429 k-points) on 16 vCPUs.", "BoltzTraP2, band interpolation and Boltzmann transport, 3 runs (6 atoms, 9 bands): from 8 s (170 irreducible k-points) to 17 s (1,110 irreducible k-points) on 4 vCPUs (AMD EPYC), summing to 34 s.", "Together these used 21 vCPU-minutes."]}}